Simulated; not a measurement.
{"formula": "Cd2PaVO6", "space_group": "R3", "property": "magnetic ground state among collinear orders", "method": {"name": "r²SCAN", "program": "dft", "known_error": "On insulators without a U in our tests, it told rightly whether a magnet has a net moment or is an antiferromagnet in 124 of 135, missed measured ordered moments by 0.4 μB on average, and gave an order to 9 of 22 that really have none. Its competing phases and elements may have used any of our builds. Put on one zero, their energies agreed within 0.13 meV per atom in nine of ten, but about one magnetic run in fifty ended in another state."}, "notes": ["The moments are spins alone, and a site's is that within a sphere whose radius is about 0.4 of its atom's shortest bond.", "The values with spin–orbit coupling rest on a further run, with no atom moved and the spins started along c. All the others leave it out.", "Few compounds of Pa have been made, so a missing competing phase is likelier than usual."], "caution": "Some of these results are doubtful; see the notes after them.", "values": {"magnetic_order": "ferromagnetic", "kind_of_order_is_decided_in_this_method": false, "net_moment_μB_per_formula_unit": 2.0, "magnetisation_T": 0.18, "site_moments_μB": {"Pa": 0.05, "V": 1.51}, "with_spin_orbit": {"sizes_of_spin_moments_μB": {"V": 1.51}, "net_spin_moment_μB_per_formula_unit": 2.0}, "without_it_on_the_same_k_points": {"sizes_of_spin_moments_μB": {"V": 1.51}, "net_spin_moment_μB_per_formula_unit": 2.0}, "list_of_orders": [{"order": "spins opposed in none of the V–V pairs at 5.57 Å and all at 5.80 Å", "energy_meV_per_magnetic_atom": -0.1}, {"order": "spins opposed in none of the V–V pairs at 5.57 Å and half at 5.80 Å", "energy_meV_per_magnetic_atom": -0.1}, {"order": "parallel spins", "energy_meV_per_magnetic_atom": 0}, {"order": "spins opposed in 2/3 of the V–V pairs at 5.57 Å and 2/3 at 5.80 Å", "energy_meV_per_magnetic_atom": 1.1}]}, "structure": {"cell": {"a": 5.569, "c": 14.494}, "sites": [["Cd", "3a", 0, 0, 0], ["Cd", "3a", 0, 0, 0.4937], ["Pa", "3a", 0, 0, 0.2238], ["V", "3a", 0, 0, 0.7221], ["O", "9b", 0.0552, 0.3313, 0.796], ["O", "9b", 0.0673, 0.7085, 0.3027]], "relaxed_in": "r²SCAN", "starting_structure": "a calculated one from the Alexandria database"}, "ground_state": {"method": "r²SCAN", "program": "dft", "energy_above_hull_meV_per_atom": 96}, "notes_on_the_results": {"notes": ["By their coarse meshes of k-points, the list's energies can be several meV off.", "The magnetic order is undecided, since the lowest states are too close to rank with confidence. One of them has opposed spins and no net moment, and the values are for another.", "No state is clearly lower than this one, of those found from six collinear starts. The list's distances and energies, per V, are from rougher runs with fewer k-points, on the structure relaxed from parallel spins. With the full k-points, and relaxed only where that promised a gain, the best other state lies 0.1 meV per V lower. That is so slight that parallel spins are shown by convention. The gap depends on the order: in r²SCAN and on the same k-points, another state, with opposed spins and no net moment, has a gap that is 0.20 eV wider. The list leaves out further states, from +1.6 up.", "Without a U, the gap in r²SCAN of a compound with moments on an open d shell can be several times too narrow."]}}